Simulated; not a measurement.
{"formula": "BaBi3Sb", "space_group": "P-1", "property": "orbital make-up of the electronic states", "method": {"name": "r²SCAN+rVV10, with Löwdin's projections of the states", "program": "our DFT code", "known_error": "In our tests on 61 crystals, our DFT code and VASP agreed within 0.05 eV on a centre and 1 point on a share nine times in ten, but another choice of orbitals often changes a share by 10 to 60% of itself, and typically moves a centre by 0.1 eV, or by 0.3 for an early metal's d and 0.7 for a metal's p."}, "notes": ["Our DFT code projects the states on free atoms' orbitals, made orthogonal by Löwdin's method, and our own script averages over energy, so counts and shares are approximate.", "A shell's centre is the mean energy of the middle 80% of its filled states, over all its element's atoms, and its marks are the means around their 10% and 90% points. Its count includes its share of the bonds, so a formally empty shell has one too.", "Energies are from the Fermi level, and states are counted down to −17 eV. A shell may have gaps between its marks, so its centre is a mean and needn't be a level. Weight in a distant band can pull a mark far out, and the centre too.", "Densities of states are of both spins, and are converged to about 5%, except beside narrow peaks and in dips. Those at the Fermi level are averaged over about 0.1 eV, so beside a steep edge they take in its tail.", "The rest of the states lies in shells that aren't named, such as most elements' outer s, or in no orbital, as between the atoms. Most metals' empty p shells aren't projected on, so their neighbours' counts and shares take in part of that weight.", "The empty d shell of Ba is projected on for the shares, and not for the counts.", "The d shell of Ba is wide enough to take in part of the neighbours' states, so its weight at the Fermi level can be too high.", "These states are calculated without spin–orbit coupling, which would split Ba 5p, Bi 6p and Sb 5p."], "caution": "The crystal's structure or ground state is in some doubt; see the notes after the results.", "structure": {"cell": {"a": 6.499, "b": 6.554, "c": 8.763, "alpha": 76.51, "beta": 75.33, "gamma": 81.2}, "sites": [["Ba", "2i", 0.2449, 0.235, 0.1793], ["Bi", "2i", 0.0376, 0.3065, 0.653], ["Bi", "2i", 0.3254, 0.841, 0.5548], ["Bi", "2i", 0.4558, 0.3713, 0.7396], ["Sb", "2i", 0.1798, 0.8363, -0.0035]], "relaxed_in": "r²SCAN+rVV10", "starting_structure": "a calculated one from the Alexandria database"}, "values": {"filled_shells": {"Ba 5p": {"electrons_per_atom": 6.0, "centre_eV": -14.1, "lower_mark_eV": -14.2, "upper_mark_eV": -13.7}, "Bi 6s": {"electrons_per_atom": 1.9, "centre_eV": -10.87, "lower_mark_eV": -12.6, "upper_mark_eV": -6.6}, "Bi 6p": {"electrons_per_atom": 3.3, "centre_eV": -2.59, "lower_mark_eV": -6.5, "upper_mark_eV": -0.7}, "Sb 5s": {"electrons_per_atom": 1.8, "centre_eV": -8.97, "lower_mark_eV": -11.1, "upper_mark_eV": -5.5}, "Sb 5p": {"electrons_per_atom": 3.7, "centre_eV": -2.37, "lower_mark_eV": -5.8, "upper_mark_eV": -0.7}}, "states_at_the_fermi_level_per_eV_per_atom": 0.37, "mean_states_per_eV_per_atom_in_ranges_from_the_fermi_level": {"−1.5 to 0 eV": 0.56, "−0.3 to 0 eV": 0.44, "0 to 0.3 eV": 0.34, "0 to 1.5 eV": 0.55}, "shares_at_the_fermi_level_percent": {"Bi 6p": 60, "Sb 5p": 18, "Ba 5d": 12, "Bi 6s": 5, "Sb 5s": 1, "the rest": 4}, "states_at_the_fermi_level_per_eV_per_atom_of_its_element": {"Ba 5d": 0.22, "Bi 6s": 0.031, "Bi 6p": 0.37, "Sb 5s": 0.027, "Sb 5p": 0.33}}, "ground_state": {"method": "r²SCAN+rVV10", "program": "our DFT code", "energy_above_hull_meV_per_atom": 97, "magnetic_order": "none"}, "notes_on_the_results": {"notes": ["Within 1.5 eV of the Fermi level the density of states, per eV and atom and averaged over about 0.1 eV, is highest (0.69) at +1.20 eV. Within 1.5 eV of the Fermi level it is lowest (0.33) at +0.15 eV.", "The remaining notes are on the crystal's structure and ground state.", "Started from a learned potential's guess instead, DFT relaxes the crystal into another form, with space group P-1 and 35.89 Å³ per atom, which is 16 meV per atom lower, and which the energy above the hull doesn't count."]}, "run_times": {"this_property": ["Our DFT code, r²SCAN+rVV10 single point with density of states, 2 runs (10 atoms, 180 k-points, 968-point k-mesh for the density of states): 65 to 66 s each on 16 vCPUs (AMD EPYC).", "Of these, the runs added for the analysis of the shells used 18 vCPU-minutes.", "Of these, the runs added for the analysis of the Fermi level used 17 vCPU-minutes."]}}